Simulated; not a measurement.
{"formula": "PuSn3", "space_group": "Pm-3m", "property": "Raman spectrum", "method": {"name": "harmonic modes at Γ, from force constants by displacements in r²SCAN", "program": "The DFT code, with our own scripts for the modes and their symmetries", "known_error": "In our tests on 8 metals, half of 23 measured Raman lines were met within 2.1%, but three were 13 to 15% off."}, "notes": ["The magnetic order has less symmetry than the atoms, and the modes are averaged over its domains, so any splitting that it causes is left out.", "Scattering by magnons is left out.", "The k-points can move a metal's low modes far: in our tests a denser mesh raised one by half in one metal, and made a large imaginary one real in another.", "The vibrations are calculated without spin–orbit coupling, which can shift them with such heavy atoms.", "We haven't tested the vibrations of any compound of Np, Pu, Am or Cm against measurement.", "The remaining notes are on the crystal's structure and ground state.", "A partly filled 5f shell has several states in r²SCAN, and a calculation can end in one that is up to 0.1 eV per atom above the lowest, with another gap and another ranking of the magnetic orders. In our tests, r²SCAN's volumes for metals with moments on plutonium ran from 6% too small to 10% too large.", "The ground state's moments on plutonium are the spins alone, without the orbital moments that spin–orbit coupling brings. The real moments on plutonium, and their order, may be quite different, and in many such metals they vanish.", "DFT can miss strong correlation in the 5f bands of plutonium, so the real states at the Fermi level may be quite different.", "r²SCAN can give a metal moments that are too large, or that the real one lacks, and can choose the wrong order."], "caution": "Some of these results are doubtful; see the notes after them.", "structure": {"cell": {"a": 4.672}, "sites": [["Pu", "1a", 0, 0, 0], ["Sn", "3c", 0, 0.5, 0.5]], "relaxed_in": "r²SCAN", "starting_structure": "a measured one from the Crystallography Open Database"}, "values": {"lines_allowed_by_symmetry": 0, "strongest_line_cm-1": null, "strongest_line_percent_of_area": null, "strongest_line_efficiency_1e-9_per_cm_per_sr": 0, "total_efficiency_1e-9_per_cm_per_sr": 0, "lines": [], "optical_modes_by_where_symmetry_allows_them": {"infrared": "2T1u", "neither Raman nor infrared": "T2u"}}, "ground_state": {"method": "r²SCAN", "program": "dft", "energy_above_hull_meV_per_atom": 0, "magnetic_order": "antiferromagnetic"}, "notes_on_the_results": {"notes": ["There is no first-order Raman line. Weaker scattering by pairs of phonons isn't calculated.", "The forces are far from proportional to the displacements, so these frequencies are rough.", "Its harmonic spectrum, by frozen waves, has a mode of 177i cm⁻¹ at X. Harmonic force constants are symmetric, but those from this crystal's frozen waves depart from that by up to 5.5 eV/Å², where under 0.01 is usual. So the waves' forces are unsound, perhaps because the electrons didn't keep one state as the atoms moved, and they don't show whether the crystal would distort. The same may have spoilt the numbers here. r²SCAN can invent an imaginary mode in a magnetic metal: in our test it gave a stable ferromagnet (hcp Co) a large one, in two programs.", "The remaining notes are on the crystal's structure and ground state.", "In its magnetic order, a distortion strains the crystal by up to 1.0%, which is averaged out in the structure that is given."]}, "run_times": {"this_property": ["r²SCAN finite-difference Γ-point phonons with their ground state (8 atoms, 432 k-points, spin-polarised): 61 min on 16 vCPUs (Intel Xeon)."]}}